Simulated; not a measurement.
{"formula": "NbPt12Ga3", "space_group": "P4/mmm", "property": "orbital make-up of the electronic states", "method": {"name": "r²SCAN, with Löwdin's projections of the states", "program": "our DFT code", "known_error": "In our tests on 61 crystals, our DFT code and VASP agreed within 0.05 eV on a centre and 1 point on a share nine times in ten, but another choice of orbitals often changes a share by 10 to 60% of itself, and typically moves a centre by 0.1 eV, or by 0.3 for an early metal's d and 0.7 for a metal's p."}, "notes": ["Our DFT code projects the states on free atoms' orbitals, made orthogonal by Löwdin's method, and our own script averages over energy, so counts and shares are approximate.", "A shell's centre is the mean energy of the middle 80% of its filled states, over all its element's atoms, and its marks are the means around their 10% and 90% points. Its count includes its share of the bonds, so a formally empty shell has one too.", "Energies are from the Fermi level, and states are counted down to −12 eV, or −17 for Nb 4d, Ga 4s and Ga 4p. A shell may have gaps between its marks, so its centre is a mean and needn't be a level. Weight in a distant band can pull a mark far out, and the centre too.", "Densities of states are of both spins, and are converged to about 5%, except beside narrow peaks and in dips. Those at the Fermi level are averaged over about 0.1 eV, so beside a steep edge they take in its tail.", "The rest of the states lies in shells that aren't named, such as most elements' outer s, or in no orbital, as between the atoms. Most metals' empty p shells aren't projected on, so their neighbours' counts and shares take in part of that weight.", "These states are calculated without spin–orbit coupling, which would split Pt 5d."], "values": {"filled_shells": {"Nb 4d": {"electrons_per_atom": 4.0, "centre_eV": -4.08, "lower_mark_eV": -6.8, "upper_mark_eV": -1.1}, "Pt 5d": {"electrons_per_atom": 8.9, "centre_eV": -3.63, "lower_mark_eV": -6.2, "upper_mark_eV": -1.2}, "Ga 4s": {"electrons_per_atom": 1.3, "centre_eV": -6.94, "lower_mark_eV": -9.8, "upper_mark_eV": -1.0}, "Ga 4p": {"electrons_per_atom": 2.1, "centre_eV": -4.98, "lower_mark_eV": -7.9, "upper_mark_eV": -1.8}}, "states_at_the_fermi_level_per_eV_per_atom": 0.48, "mean_states_per_eV_per_atom_in_ranges_from_the_fermi_level": {"−1.5 to 0 eV": 0.74, "−0.3 to 0 eV": 0.58, "0 to 0.3 eV": 0.36, "0 to 1.5 eV": 0.48}, "shares_at_the_fermi_level_percent": {"Pt 5d": 89, "Ga 4p": 3, "Nb 4d": 2, "Ga 4s": 1, "the rest": 4}, "states_at_the_fermi_level_per_eV_per_atom_of_its_element": {"Nb 4d": 0.18, "Pt 5d": 0.58, "Ga 4s": 0.036, "Ga 4p": 0.083}}, "structure": {"cell": {"a": 3.933, "c": 15.664}, "sites": [["Nb", "1a", 0, 0, 0], ["Pt", "1c", 0.5, 0.5, 0], ["Pt", "1d", 0.5, 0.5, 0.5], ["Pt", "2h", 0.5, 0.5, 0.2497], ["Pt", "4i", 0, 0.5, 0.1241], ["Pt", "4i", 0, 0.5, 0.376], ["Ga", "1b", 0, 0, 0.5], ["Ga", "2g", 0, 0, 0.2589]], "relaxed_in": "r²SCAN", "starting_structure": "a calculated one from the Alexandria database"}, "ground_state": {"method": "r²SCAN", "program": "our DFT code", "energy_above_hull_meV_per_atom": 2, "magnetic_order": "none"}, "notes_on_the_results": {"notes": ["Within 1.5 eV of the Fermi level the density of states, per eV and atom and averaged over about 0.1 eV, is highest (1.12) at −1.30 eV. Within 1.5 eV of the Fermi level it is lowest (0.22) at +0.40 eV."]}, "run_times": {"this_property": ["Our DFT code, r²SCAN single point with density of states (16 atoms, 243 k-points, 1,445-point k-mesh for the density of states): 29 s on 16 vCPUs (AMD EPYC)."]}}